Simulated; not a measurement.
{"formula": "HfTiCSe", "space_group": "P-3m1", "property": "orbital make-up of the electronic states", "method": {"name": "r²SCAN, with Löwdin's projections of the states", "program": "our DFT code", "known_error": "In our tests on 61 crystals, our DFT code and VASP agreed within 0.05 eV on a centre and 1 point on a share nine times in ten, but another choice of orbitals often changes a share by 10 to 60% of itself, and typically moves a centre by 0.1 eV, or by 0.3 for an early metal's d and 0.7 for a metal's p."}, "notes": ["Our DFT code projects the states on free atoms' orbitals, made orthogonal by Löwdin's method, and our own script averages over energy, so counts and shares are approximate.", "A shell's centre is the mean energy of the middle 80% of its filled states, over all its element's atoms, and its marks are the means around their 10% and 90% points. Its count includes its share of the bonds, so a formally empty shell has one too.", "Energies are from the Fermi level, and states are counted down to −17 eV. A shell may have gaps between its marks, so its centre is a mean and needn't be a level. Weight in a distant band can pull a mark far out, and the centre too.", "Densities of states are of both spins, and are converged to about 5%, except beside narrow peaks and in dips. Those at the Fermi level are averaged over about 0.1 eV, so beside a steep edge they take in its tail.", "The rest of the states lies in shells that aren't named, such as most elements' outer s, or in no orbital, as between the atoms. Most metals' empty p shells aren't projected on, so their neighbours' counts and shares take in part of that weight.", "These states are calculated without spin–orbit coupling, which would split Hf 5d and Se 4p."], "values": {"filled_shells": {"Hf 5d": {"electrons_per_atom": 3.0, "centre_eV": null, "lower_mark_eV": null, "upper_mark_eV": -0.8}, "Ti 3d": {"electrons_per_atom": 2.8, "centre_eV": -2.77, "lower_mark_eV": -7.4, "upper_mark_eV": -0.5}, "C 2p": {"electrons_per_atom": 3.4, "centre_eV": -3.71, "lower_mark_eV": -5.5, "upper_mark_eV": -2.6}, "Se 4p": {"electrons_per_atom": 4.6, "centre_eV": -4.79, "lower_mark_eV": -6.8, "upper_mark_eV": -2.4}}, "states_at_the_fermi_level_per_eV_per_atom": 0.17, "mean_states_per_eV_per_atom_in_ranges_from_the_fermi_level": {"−1.5 to 0 eV": 0.31, "−0.3 to 0 eV": 0.21, "0 to 0.3 eV": 0.25, "0 to 1.5 eV": 0.45}, "shares_at_the_fermi_level_percent": {"Ti 3d": 64, "Hf 5d": 25, "Se 4p": 4, "C 2p": 3, "the rest": 3}, "states_at_the_fermi_level_per_eV_per_atom_of_its_element": {"Hf 5d": 0.17, "Ti 3d": 0.44, "C 2p": 0.024, "Se 4p": 0.027}}, "structure": {"cell": {"a": 3.361, "c": 12}, "sites": [["Hf", "2d", "1/3", "2/3", 0.1005], ["Ti", "2d", "1/3", "2/3", 0.4127], ["C", "1a", 0, 0, 0], ["C", "1b", 0, 0, 0.5], ["Se", "2d", "1/3", "2/3", 0.7389]], "relaxed_in": "r²SCAN", "starting_structure": "a calculated one from the Open Quantum Materials Database"}, "ground_state": {"method": "r²SCAN", "program": "our DFT code", "energy_above_hull_meV_per_atom": 13, "magnetic_order": "none"}, "notes_on_the_results": {"notes": ["Part of Hf 5d lies far down, among the s bands, which pull its lower mark down to −10.6 eV, and can pull its centre too, which comes out at −4.11 eV, so neither is given as a value.", "Within 1.5 eV of the Fermi level the density of states, per eV and atom and averaged over about 0.1 eV, is highest (1.00) at the upper end of that range. Within 1.5 eV of the Fermi level it is lowest (0.16) at +0.05 eV."]}, "run_times": {"this_property": ["Our DFT code, r²SCAN single point with density of states (8 atoms, 432 k-points, 2,904-point k-mesh for the density of states): 12 s on 16 vCPUs (AMD EPYC)."]}}